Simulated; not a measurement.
{"formula": "Pd2AuBi", "space_group": "P4/mmm", "property": "plasma frequency and Fermi velocity", "method": {"name": "r²SCAN", "program": "The DFT code and BoltzTraP2 26.3.1", "known_error": "In our tests on 28 metals, its plasma frequencies missed the measured ones by 13% in the median and were mostly too high, most of all in the magnets Fe and FeSn, at 1.7 and 2.6 times the measured."}, "notes": ["BoltzTraP2 interpolated the bands from 256 irreducible k-points. The sums over the Fermi surface are at 300 K, without spin–orbit coupling. The plasma frequency is Drude's, unscreened. All electrons are taken to have one mean free path λ, which isn't calculated. Correlations that make electrons heavier are left out."], "caution": "The crystal's structure or ground state is in some doubt; see the notes after the results.", "values": {"plasma_frequency_eV": 5.2, "rms_fermi_velocity_1e5_m_per_s": 7.73, "resistivity_times_mean_free_path_1e-16_ohm_m2": 14.4, "lowest_plasma_frequency_eV": 5.03, "highest_plasma_frequency_eV": 5.52, "resistivity_times_mean_free_path_along_best_axis_1e-16_ohm_m2": 12.3, "resistivity_times_mean_free_path_along_worst_axis_1e-16_ohm_m2": 15.7}, "structure": {"cell": {"a": 3.481, "c": 6.082}, "sites": [["Pd", "2g", 0, 0, 0.2386], ["Au", "1c", 0.5, 0.5, 0], ["Bi", "1d", 0.5, 0.5, 0.5]], "relaxed_in": "r²SCAN", "starting_structure": "a calculated one from the Alexandria database"}, "ground_state": {"method": "r²SCAN", "program": "dft", "energy_above_hull_meV_per_atom": 55, "magnetic_order": "none"}, "notes_on_the_results": {"notes": ["The plasma frequency is 5.03 eV in the ab plane and 5.52 along c, with a root mean square of 5.20. On their own k-mesh, these sums have 0.32 states per eV and atom at the Fermi level.", "The resistivity times λ is 15.7 × 10⁻¹⁶ Ω m² in the ab plane and 12.3 along c, with a harmonic mean of 14.4.", "The remaining notes are on the crystal's structure and ground state.", "Another structure of this formula, one from the Materials Project in space group Fm-3m, lies 30 meV per atom below the crystal."]}, "run_times": {"this_property": ["r²SCAN single point with band energies, 3 runs (4 atoms, 576 k-points): from 9 s (bands at 105 k-points) to 15 s (bands at 320 k-points) on 4 vCPUs (Intel Xeon), summing to 36 s.", "BoltzTraP2, band interpolation and Boltzmann transport, 2 runs (4 atoms, 4 bands): 10 s (105 irreducible k-points) and 10 s (256 irreducible k-points) on 4 vCPUs (AMD EPYC).", "Together these used 3.7 vCPU-minutes."]}}